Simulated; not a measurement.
{"formula": "Sr3VO6", "space_group": "Cmc2_1", "property": "refractive index and optical absorption", "method": {"name": "r²SCAN by independent particles, moved to HSE06's gap, without excitons, local fields, phonons or spin–orbit coupling", "program": "dft", "known_error": "We have no test on magnets, and in our tests on 54 other crystals with direct gaps over 1.2 eV, it missed the refractive index measured below the gap by 3% on average."}, "notes": ["In a magnet one shift for all transitions is crude, and those within an ion's own shell, which colour many such crystals, are missing. Its magnetic order, with its orbitals, has less symmetry than the given structure, and so adds to any difference between polarisations. Domains, or warmth, would average that part out.", "The onsets share the error of HSE06's gap. We have no test on such magnets, and in our tests on 44 magnetic insulators of 3d metals HSE06 missed the measured gap by 0.7 eV on average.", "The remaining notes are on the crystal's structure and ground state.", "Where the moments lie on non-metals, the gap in r²SCAN can be far narrower than a hybrid functional's.", "r²SCAN can choose the wrong magnetic order, or give one to a crystal that really has none."], "caution": "Some of these results are doubtful; see the notes after them.", "values": {"refractive_index_at_long_wavelengths": 1.99, "electronic_permittivity": 3.96, "refractive_index_at_589_nm": 2.37, "refractive_index_at_589_nm_by_polarisation": {"along a": 1.87, "along b": 1.86, "along c": 3.15}, "birefringence_at_long_wavelengths": 0.483, "birefringence_at_589_nm": 1.302, "abbe_number": null, "onset_of_direct_absorption_at_1_per_μm_eV": 2.34, "onset_above_band_gap_eV": 0.02, "onset_of_direct_absorption_at_10_per_μm_eV": 2.38, "direct_absorption_at_589_nm_per_μm": 0, "efficiency_of_an_ideal_solar_cell_0.5_μm_thick_by_direct_absorption_percent": 13.9}, "structure": {"cell": {"a": 9.894, "b": 12.389, "c": 5.439}, "sites": [["Sr", "4a", 0, 0.1039, 0], ["Sr", "8b", 0.1938, 0.3912, 0.0339], ["V", "4a", 0, 0.3047, 0.5765], ["O", "4a", 0, 0.2939, 0.2601], ["O", "4a", 0, 0.4352, 0.6798], ["O", "8b", 0.1382, 0.2445, 0.7071], ["O", "8b", 0.1626, 0.0091, 0.2682]], "relaxed_in": "r²SCAN", "starting_structure": "a calculated one from the Alexandria database"}, "ground_state": {"method": "r²SCAN", "program": "dft", "energy_above_hull_meV_per_atom": 79, "magnetic_order": "antiferromagnetic"}, "notes_on_the_results": {"notes": ["Every transition is moved up by 0.94 eV, which makes the least direct gap 2.32 eV, as in HSE06. That is also its band gap.", "The transition across r²SCAN's least direct gap is forbidden or nearly so: its Kane energy 2|p|²/m is under 0.01 eV. No transition at that point up to 3.0 eV higher has a mean Kane energy of 1 eV. But absorption is strong just above that gap, so the transition across the least direct gap doesn't describe the edge.", "Some polarisation reaches 1 per μm at 2.33 eV, but from 3.49 to 3.75 eV none does, and only at 3.85 eV do they all. By axis, it is first reached at 2.57 eV along a, 3.38 eV along b and 2.33 eV along c. In between, the strongest absorption falls back to 0.07 per μm, at 3.67 eV.", "Up to 9 eV, the mean ε₂, smoothed, has 5 peaks, of which the lowest in energy and the most prominent are 6.5 at 2.5 eV, 4.3 at 5.9 eV, 2.7 at 7.2 eV and 5.0 at 8.7 eV.", "The mean index doesn't rise from 656 nm to 486, where it is 2.22 and 2.04, so it has no Abbe number.", "Sunlight (AM1.5G) offers 8.6 mA/cm² above the band gap of 2.32 eV, of which a film 500 nm thick on a mirror, with no reflection at its front, absorbs 7.5. With only the radiative loss of a perfect absorber with that gap, a film's efficiency would be 13.9%.", "The order of its spins splits polarisations that the given structure makes alike, so the spread of the onsets is unsure, and the birefringence may owe something to that order.", "A weaker band lies below the main absorption, and the onset at 1 per μm may be either's.", "The remaining notes are on the crystal's structure and ground state.", "In its magnetic order, a distortion strains the crystal by up to 0.4% and shifts atoms by up to 0.08 Å, which is averaged out in the structure that is given."]}, "run_times": {"this_property": ["HSE06 single point with band energies (40 atoms, 16 k-points, bands at 1 k-point, spin-polarised): 7.5 min on 32 vCPUs (AMD EPYC).", "r²SCAN single point with independent-particle optics, 2 runs (40 atoms, 192 k-points, spin-polarised): 10 min (1 k-point for the optics, 133 empty bands) and 2.4 h (215 empty bands) on 16 vCPUs (AMD EPYC).", "Together these used 44 vCPU-hours."]}}